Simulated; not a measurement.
{"formula": "BaNd2ZnO5", "space_group": "I4/mcm", "property": "the electronic and static permittivities, Born charges and optical vibrations at Γ", "method": {"name": "the dielectric response, starting from the crystal as relaxed in HSE06", "program": "our DFT code", "run_in": "HSE06", "as_run": ["Our DFT code calculated the response to a field and the vibrations at Γ by perturbation theory in HSE06, for the relaxed crystal. The force constants come from a coarser k-mesh than usual, and are corrected by the change that r²SCAN shows between the two."], "by_quantity": ["birefringence: HSE06, of the electrons alone, at long wavelengths; in size", "refractive index: HSE06, of the electrons alone, at long wavelengths"], "in_general": "Perturbation theory gives the electronic permittivity and, except in most magnets, the Born charges. Where it can't take the ground state's functional, another stands in. Harmonic vibrations give the ions' part. Against measurements, r²SCAN's electronic permittivity was typically 5% off (HSE06's 2%), at worst 31% high or 66% low, and the top frequency 3%. Across 120 crystals, r²SCAN's static permittivity was typically 4% off below 20, and 21% above. Our DFT code gives the electrons' response and force constants. A repeat uses VASP. Our own scripts take slopes where runs give only forces or Berry phases, impose symmetry and sum rules, find the modes, and apply Gonze and Lee's formulas.", "caveats": ["Our PAW files hold the 4f electrons of Nd in the core, as those of a trivalent ion, so its 4f moments and levels are left out unless a method treats that shell by name."]}, "notes": ["Our DFT code calculated the response to a field and the vibrations at Γ by perturbation theory in HSE06, for the relaxed crystal. The force constants come from a coarser k-mesh than usual, and are corrected by the change that r²SCAN shows between the two."], "structure": {"cell": {"a": 6.762, "c": 11.558}, "sites": [["Ba", "4a", 0, 0, 0.25], ["Nd", "8h", 0.173, 0.673, 0], ["Zn", "4b", 0, 0.5, 0.25], ["O", "4c", 0, 0, 0], ["O", "16l", 0.1442, 0.6442, 0.3691]], "relaxed_in": "HSE06", "starting_structure": "a measured one from the Crystallography Open Database"}, "values": {"electronic_permittivity": 4.16, "static_permittivity": 26.3, "refractive_index": 2.04, "birefringence": 0.017, "lowest_optical_vibration_at_Γ_in_cm⁻¹": 72, "highest_vibration_at_Γ_without_the_longitudinal_shift_in_cm⁻¹": 655, "highest_vibration_at_Γ_with_the_longitudinal_shift_in_cm⁻¹": 666}, "notes_on_the_results": {"notes": ["Electronic permittivity ε∞, with the ions held: 4.18 in the plane of a and b and 4.12 along c, with a mean of 4.16. Well below the gap and above the vibrations, the mean gives a refractive index of 2.040, and the birefringence is 0.017, with the lower index for a field along c.", "Born charges in e, as means over directions: Ba +2.71 (principal values +2.53, +2.53 and +3.07), Nd +3.94 (principal values +3.48, +3.97 and +4.39), Zn +2.02 (principal values +1.72, +1.72 and +2.63), O1 −2.62 (principal values −2.92, −2.92 and −2.02), O2 −2.50 (principal values −3.01, −2.27 and −2.21).", "Static permittivity, with the ions free and the cell held: 26.9 in the plane of a and b and 25.2 along c, with a mean of 26.3. Of the 22.2 that the ions add to the mean, 6.76 comes from the vibration at 175 cm⁻¹ (kinetic energy 48% Nd and 47% O), 3.57 from that at 100 cm⁻¹ (71% Ba and 14% O) and 3.00 from that at 145 cm⁻¹ (55% Nd, 33% Zn and 11% O). The lowest vibration that adds 0.1 or more is at 97 cm⁻¹ (70% Ba and 27% Nd), and adds 0.85. The polar vibrations' mean frequency, weighted by what each adds and taken over inverse squares, is 151 cm⁻¹.", "Optical vibrations at Γ, without the longitudinal shift, run from 72 to 655 cm⁻¹, and number 51. The lowest one's kinetic energy is 80% Ba and 17% Nd, and the highest one's 100% O. With the field that a long polar wave brings, the highest frequency in any direction is 666 cm⁻¹, and that vibration's kinetic energy is 88% O."]}, "run_times": {"this_calculation": ["Our DFT code, HSE06 DFPT Γ-point phonons with their ground state (18 atoms, 16 k-points): 12 min on 16 vCPUs (AMD EPYC).", "Our DFT code, r²SCAN DFPT Γ-point phonons with their ground state, 2 runs (18 atoms): 78 s (32 k-points) and 80 s (16 k-points) on 16 vCPUs (AMD EPYC).", "Our DFT code, HSE06 single point (18 atoms, 16 k-points): 25 s on 16 vCPUs (AMD EPYC).", "Our DFT code, HSE06 DFPT permittivity and Born charges with their ground state (18 atoms, 16 k-points): 3.2 min on 16 vCPUs (Intel Xeon).", "Together these used 4.9 vCPU-hours."]}}